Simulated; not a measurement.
{"formula": "Na2Tl2Se3", "space_group": "C2/m", "property": "Bader charges", "method": {"name": "r²SCAN+rVV10, with Bader's analysis of the density", "program": "our DFT code", "known_error": "In our tests on over 100 crystals, our DFT code's and VASP's mean charges of an element differed by 0.01 e in the median, and by about 0.3 e at most, in perchlorates, where our DFT code's match a calculation with all the electrons."}, "notes": ["Sites are numbered by element in the order of the structure's list, and are given only where an element's atoms differ by 0.05 e or more.", "A Bader charge is not an oxidation state: in a salt it's usually smaller, and in an alloy it also counts how the atoms share the space.", "Our own script averages the atoms' charges, and gives any maximum of the density on a bond between two like atoms of a non-metal or metalloid to those atoms.", "The values leave out spin–orbit coupling.", "The remaining notes are on the crystal's structure and ground state.", "Without spin–orbit coupling, a narrow gap in r²SCAN+rVV10 of a compound of Sb, Te, Hg or Tl can be too wide as well as too narrow."], "values": {"mean_charges_e": {"Na": 0.85, "Tl": 0.55, "Se": -0.94}, "charges_of_unlike_sites_e": {"Se1": -0.89, "Se2": -0.96}, "mean_basin_volumes_Å3": {"Na": 10.4, "Tl": 31.5, "Se": 39.3}}, "structure": {"cell": {"a": 14.38, "b": 4.198, "c": 7.338, "beta": 105.79}, "sites": [["Na", "4i", 0.3791, 0, 0.1065], ["Tl", "4i", 0.1495, 0, 0.3296], ["Se", "2a", 0, 0, 0], ["Se", "4i", 0.2199, 0, 0.7273]], "relaxed_in": "r²SCAN+rVV10", "starting_structure": "a calculated one from the Alexandria database"}, "ground_state": {"method": "r²SCAN+rVV10", "program": "our DFT code", "energy_above_hull_meV_per_atom": 72, "magnetic_order": "none"}, "notes_on_the_results": {"notes": ["The basins leave out 5% of the cell, where the density is under 0.001 electrons per bohr³.", "The remaining notes are on the crystal's structure and ground state.", "Another structure of this formula, one built by analogy with a form of Na₂Ga₂Se₃, in space group C2/m too but with its atoms arranged differently, lies 23 meV per atom below the crystal."]}, "run_times": {"this_property": ["Our DFT code, r²SCAN+rVV10 single point with Bader charges (7 atoms, 200 k-points): 51 s on 4 vCPUs (Intel Xeon)."]}}